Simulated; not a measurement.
{"series": "Permittivity and gap: perovskite SrMO₃ with 2 Er for M and 1 O vacancy in 8 formula units, in the lowest arrangement found, stress-free", "what_changes": "M", "about": "These values are gathered from the members' own records, and the series may have further members that aren't given here. A pair of members is compared in the methods that have both. The methods disagree on it if two put it in opposite orders, each by more than any stated margin, and it's otherwise too close to tell if one is within that margin. Signs are counted likewise. A percentage is null where the mean size is within the margin. Agreement between methods doesn't show that they're right.", "quantities": [{"quantity": "1000 over the mean static permittivity", "methods_and_checks": [{"for": ["Hf", "Zr"], "about": "DFT in VASP at 0 K, in small ordered cells, from structures that the learned potential PET-MAD proposed. Each functional has its own relaxations. A ferroelectric cell's permittivity is that of one frozen domain. So a dopant or strain that makes it more polar can lower it here, and yet raise it at room temperature, by bringing the Curie point nearer. No such permittivity has a check against measurements. Of the checks against measurements that bear on such cells, r²SCAN+rVV10 passed 2 and missed 1, as the members' records say. It missed the check of changes with doping and alloying. A doped cell is one arrangement in one shape of cell, either of which can decide the sign of a change."}, {"for": ["Ti"], "about": "DFT in VASP at 0 K, in small ordered cells, from structures that the learned potential PET-MAD proposed. Each functional has its own relaxations. A ferroelectric cell's permittivity is that of one frozen domain. So a dopant or strain that makes it more polar can lower it here, and yet raise it at room temperature, by bringing the Curie point nearer. No such permittivity has a check against measurements. Of the checks against measurements that bear on such cells, r²SCAN+rVV10 passed 2 and missed 3, as the members' records say. It missed the check of changes with doping and alloying. A doped cell is one arrangement in one shape of cell, either of which can decide the sign of a change. Undoped SrTiO₃ is slightly ferroelectric here in r²SCAN+rVV10 and PBEsol, but not in the LDA, so a change that undoes this can raise its permittivity. The real crystal isn't polar even when cold, because of its ions' quantum motion, which is left out here."}], "members": [{"member": "Hf", "note": "As the cell repeats, its added Er atoms form endless rows of sites under 4 Å apart. By formal charges, its ions' shifts give a polarisation in µC/cm² of 3 in r²SCAN+rVV10, 3.3 in PBEsol and 3.3 in the LDA.", "r²SCAN+rVV10": 38.7, "PBEsol": 35.3, "LDA": 37.9}, {"member": "Ti", "note": "By formal charges, its ions' shifts give a polarisation in µC/cm² of 12.8 in r²SCAN+rVV10, 13.8 in PBEsol and 12.9 in the LDA. Its own record lists a doubt.", "r²SCAN+rVV10": 30.3, "PBEsol": 30.3, "LDA": 27.4}, {"member": "Zr", "note": "As the cell repeats, its added Er atoms form endless rows of sites under 4 Å apart. By formal charges, its ions' shifts give a polarisation in µC/cm² of 3 in r²SCAN+rVV10, 3.2 in PBEsol and 3.3 in the LDA. Its own record lists a doubt.", "r²SCAN+rVV10": 33.0, "PBEsol": 30.3, "LDA": 33.7}], "agreement": {"margin": 0.5, "all methods": {"on_each_member's_sign": {"agree": 3, "disagree": 0}, "on_each_pair's_order": {"agree": 2, "disagree": 0, "too_close_to_tell": 1}}, "PBEsol against r²SCAN+rVV10": {"on_each_member's_sign": {"agree": 3, "disagree": 0}, "on_each_pair's_order": {"agree": 2, "disagree": 0, "too_close_to_tell": 1}, "mean_difference": -2.03, "mean_absolute_difference_as_percent_of_the_mean_size": 6.0, "mean_absolute_difference_in_changes_between_members_as_percent_of_their_mean_size": 40.5}, "LDA against r²SCAN+rVV10": {"on_each_member's_sign": {"agree": 3, "disagree": 0}, "on_each_pair's_order": {"agree": 3, "disagree": 0}, "mean_difference": -1.0, "mean_absolute_difference_as_percent_of_the_mean_size": 4.3, "mean_absolute_difference_in_changes_between_members_as_percent_of_their_mean_size": 42.9}}}, {"quantity": "the permittivity between fields of ±1 MV/cm along the most polarisable axis", "methods_and_checks": [{"for": ["Hf", "Zr"], "about": "DFT in VASP at 0 K, in small ordered cells, from structures that the learned potential PET-MAD proposed. Each functional has its own relaxations. For such cells it has no check against measurements. A doped cell is one arrangement in one shape of cell, either of which can decide the sign of a change."}, {"for": ["Ti"], "about": "DFT in VASP at 0 K, in small ordered cells, from structures that the learned potential PET-MAD proposed. Each functional has its own relaxations. Of the checks against measurements that bear on such cells, r²SCAN+rVV10 passed none and missed 1, as the members' records say. A doped cell is one arrangement in one shape of cell, either of which can decide the sign of a change."}], "members": [{"member": "Hf", "note": "As the cell repeats, its added Er atoms form endless rows of sites under 4 Å apart.", "r²SCAN+rVV10": 29.3, "PBEsol": 33.3, "LDA": 30.8}, {"member": "Ti", "note": "Its own record lists a doubt.", "r²SCAN+rVV10": 40.3, "PBEsol": 39.2, "LDA": 132.0}, {"member": "Zr", "note": "As the cell repeats, its added Er atoms form endless rows of sites under 4 Å apart. Its own record lists a doubt.", "r²SCAN+rVV10": 35.4, "PBEsol": 40.2, "LDA": 35.6}], "agreement": {"margin": 1.2, "all methods": {"on_each_member's_sign": {"agree": 3, "disagree": 0}, "on_each_pair's_order": {"agree": 2, "disagree": 0, "too_close_to_tell": 1}}, "PBEsol against r²SCAN+rVV10": {"on_each_member's_sign": {"agree": 3, "disagree": 0}, "on_each_pair's_order": {"agree": 2, "disagree": 0, "too_close_to_tell": 1}, "mean_difference": 2.57, "mean_absolute_difference_as_percent_of_the_mean_size": 9.4, "mean_absolute_difference_in_changes_between_members_as_percent_of_their_mean_size": 53.6}, "LDA against r²SCAN+rVV10": {"on_each_member's_sign": {"agree": 3, "disagree": 0}, "on_each_pair's_order": {"agree": 3, "disagree": 0}, "mean_difference": 31.1, "mean_absolute_difference_as_percent_of_the_mean_size": 89.0, "mean_absolute_difference_in_changes_between_members_as_percent_of_their_mean_size": 831.8}}}, {"quantity": "the gap, in eV", "methods_and_checks": ["DFT in VASP at 0 K, in small ordered cells, from structures that the learned potential PET-MAD proposed. Each functional has its own relaxations, but for the hybrids and any G₀W₀, which are on the r²SCAN+rVV10 structures. Of the checks against measurements that bear on such cells, HSE06 passed 1 and missed none, as the members' records say. A doped cell is one arrangement in one shape of cell, either of which can decide the sign of a change."], "members": [{"member": "Hf", "note": "As the cell repeats, its added Er atoms form endless rows of sites under 4 Å apart.", "r²SCAN+rVV10": 3.07, "PBEsol": 2.79, "LDA": 2.76, "HSE06": 4.23, "dielectric-dependent hybrid": 4.79}, {"member": "Ti", "note": "Its own record lists a doubt.", "r²SCAN+rVV10": 3.31, "PBEsol": 2.94, "LDA": 2.88, "HSE06": 4.5, "dielectric-dependent hybrid": 4.81}, {"member": "Zr", "note": "As the cell repeats, its added Er atoms form endless rows of sites under 4 Å apart. Its own record lists a doubt.", "r²SCAN+rVV10": 3.12, "PBEsol": 2.84, "LDA": 2.81, "HSE06": 4.28, "dielectric-dependent hybrid": 4.78}], "agreement": {"margin": 0.02, "all methods": {"on_each_member's_sign": {"agree": 3, "disagree": 0}, "on_each_pair's_order": {"agree": 1, "disagree": 0, "too_close_to_tell": 2}}, "PBEsol against r²SCAN+rVV10": {"on_each_member's_sign": {"agree": 3, "disagree": 0}, "on_each_pair's_order": {"agree": 3, "disagree": 0}, "mean_difference": -0.31, "mean_absolute_difference_as_percent_of_the_mean_size": 9.8, "mean_absolute_difference_in_changes_between_members_as_percent_of_their_mean_size": 37.5}, "LDA against r²SCAN+rVV10": {"on_each_member's_sign": {"agree": 3, "disagree": 0}, "on_each_pair's_order": {"agree": 3, "disagree": 0}, "mean_difference": -0.35, "mean_absolute_difference_as_percent_of_the_mean_size": 11.1, "mean_absolute_difference_in_changes_between_members_as_percent_of_their_mean_size": 50.0}, "HSE06 against r²SCAN+rVV10": {"on_each_member's_sign": {"agree": 3, "disagree": 0}, "on_each_pair's_order": {"agree": 3, "disagree": 0}, "mean_difference": 1.17, "mean_absolute_difference_as_percent_of_the_mean_size": 36.9, "mean_absolute_difference_in_changes_between_members_as_percent_of_their_mean_size": 12.5}, "dielectric-dependent hybrid against r²SCAN+rVV10": {"on_each_member's_sign": {"agree": 3, "disagree": 0}, "on_each_pair's_order": {"agree": 1, "disagree": 0, "too_close_to_tell": 2}, "mean_difference": 1.63, "mean_absolute_difference_as_percent_of_the_mean_size": 51.4, "mean_absolute_difference_in_changes_between_members_as_percent_of_their_mean_size": 91.7}}}]}